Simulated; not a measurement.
{"formula": "NiPtBi4", "space_group": "P2/m", "property": "electric field gradients and quadrupole couplings", "method": {"name": "r²SCAN+rVV10", "program": "our DFT code", "known_error": "These runs use's own PAW data, which differ from the ground state's."}, "notes": ["Spin–orbit coupling is left out, which can move the gradients at and beside Pt and Bi. In our tests it moved some heavy elements' by next to nothing, and Bi's in Bi₂Se₃ by over half.", "We haven't compared a gradient at Pt with measurement, so the known error doesn't cover it."], "caution": "Some of these results are doubtful; see the notes after them.", "structure": {"cell": {"a": 5.448, "b": 4.026, "c": 7.009, "beta": 90.28}, "sites": [["Ni", "1a", 0, 0, 0], ["Pt", "1f", 0, 0.5, 0.5], ["Bi", "2m", 0.2556, 0, 0.3183], ["Bi", "2n", 0.24, 0.5, 0.849]], "relaxed_in": "r²SCAN+rVV10", "starting_structure": "a calculated one from the Alexandria database"}, "values": {"sites": {"Ni": {"Vzz_1e21_V_per_m2": 0.77, "asymmetry": 0.41, "isotope": "61Ni", "quadrupole_coupling_size_MHz": 3.03, "highest_NQR_line_MHz": 1.56}, "Pt": {"Vzz_1e21_V_per_m2": -6.12, "asymmetry": 0.51}, "Bi1": {"Vzz_1e21_V_per_m2": -19.7, "asymmetry": 0.14, "Vzz_axis": "at 16° to its shortest bond (to Ni)", "isotope": "209Bi", "quadrupole_coupling_size_MHz": 201, "highest_NQR_line_MHz": 33.4}, "Bi2": {"Vzz_1e21_V_per_m2": -23.2, "asymmetry": 0.9, "Vzz_axis": "along b", "isotope": "209Bi", "quadrupole_coupling_size_MHz": 236, "highest_NQR_line_MHz": 36.7}}}, "ground_state": {"method": "r²SCAN+rVV10", "program": "our DFT code", "energy_above_hull_meV_per_atom": 47, "magnetic_order": "none"}, "notes_on_the_results": {"notes": ["The gradients are for atoms at rest. Vzz is the tensor's principal value of largest size. A coupling is the size of eQVzz/h, for the isotope's tabulated quadrupole moment Q (Stone, IAEA, INDC(NDS)-0833, 2021, and for Bi arXiv:2503.19488). A site's number counts its element's sites in the structure's order.", "By Löwdin's projections in our DFT code, Bi1's p orbital along the axis of Vzz holds 1.10 electrons, and the two across it 1.03 each on average; Bi2's p orbital along the axis of Vzz holds 1.13 electrons, and the two across it 1.03 each on average. These counts move charge from anions to cations, so they compare only between sites with like neighbours, and to about 0.03 electron. In our tests an imbalance of under 0.2 electron followed the gradient poorly.", "The gradient at Pt is what is left of large parts that cancel.", "The gradient at Ni is less sure than the known error says. In our repeats of gradients over 0.3 × 10²¹ V/m² that passed our other checks, our DFT code's and VASP's sizes differed by over a quarter at 17 of 48 sites of Ni, against 4% of the sites of most other elements.", "At Ni and Pt, a coarser mesh of k-points may change the gradient by up to a quarter, or by 0.04 × 10²¹ V/m² where it is small.", "Where the asymmetry is near 1, Vzz's sign and axis say little."]}, "run_times": {"this_property": ["Our DFT code, r²SCAN+rVV10 single point with electric field gradients (6 atoms, 2,520 k-points): 55 s on 16 vCPUs (Intel Xeon).", "Our DFT code, r²SCAN+rVV10 single point with electric field gradients on a coarser k-mesh as a check (6 atoms, 1,152 k-points): 55 s on 4 vCPUs (Intel Xeon).", "Our DFT code, r²SCAN+rVV10 single point (6 atoms, 560 k-points): 16 s on 16 vCPUs (Intel Xeon).", "Together these used 23 vCPU-minutes."]}}